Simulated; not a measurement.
{"formula": "Sc4Rh2CuIn", "space_group": "R-3m", "property": "orbital make-up of the electronic states", "method": {"name": "r²SCAN, with Löwdin's projections of the states", "program": "our DFT code", "known_error": "In our tests on 61 crystals, our DFT code and VASP agreed within 0.05 eV on a centre and 1 point on a share nine times in ten, but another choice of orbitals often changes a share by 10 to 60% of itself, and typically moves a centre by 0.1 eV, or by 0.3 for an early metal's d and 0.7 for a metal's p."}, "notes": ["Our DFT code projects the states on free atoms' orbitals, made orthogonal by Löwdin's method, and our own script averages over energy, so counts and shares are approximate.", "A shell's centre is the mean energy of the middle 80% of its filled states, over all its element's atoms, and its marks are the means around their 10% and 90% points. Its count includes its share of the bonds, so a formally empty shell has one too.", "Energies are from the Fermi level, and states are counted down to −12 eV, or −17 for Sc 3d, In 5s and In 5p. A shell may have gaps between its marks, so its centre is a mean and needn't be a level. Weight in a distant band can pull a mark far out, and the centre too.", "Densities of states are of both spins, and are converged to about 5%, except beside narrow peaks and in dips. Those at the Fermi level are averaged over about 0.1 eV, so beside a steep edge they take in its tail.", "The rest of the states lies in shells that aren't named, such as most elements' outer s, or in no orbital, as between the atoms. Most metals' empty p shells aren't projected on, so their neighbours' counts and shares take in part of that weight.", "The d shell of Sc is wide enough to take in part of the neighbours' states, so its weight in the filled states and at the Fermi level can be too high.", "These states are calculated without spin–orbit coupling, which would split In 5p."], "values": {"filled_shells": {"Sc 3d": {"electrons_per_atom": 1.8, "centre_eV": -2.13, "lower_mark_eV": -4.2, "upper_mark_eV": -0.4}, "Rh 4d": {"electrons_per_atom": 8.4, "centre_eV": -2.62, "lower_mark_eV": -3.6, "upper_mark_eV": -1.6}, "Cu 3d": {"electrons_per_atom": 9.7, "centre_eV": -3.37, "lower_mark_eV": -3.8, "upper_mark_eV": -2.5}, "In 5s": {"electrons_per_atom": 1.2, "centre_eV": -6.22, "lower_mark_eV": -7.5, "upper_mark_eV": -2.0}, "In 5p": {"electrons_per_atom": 2.7, "centre_eV": -2.42, "lower_mark_eV": -4.3, "upper_mark_eV": -0.4}}, "states_at_the_fermi_level_per_eV_per_atom": 0.55, "mean_states_per_eV_per_atom_in_ranges_from_the_fermi_level": {"−1.5 to 0 eV": 0.53, "−0.3 to 0 eV": 0.54, "0 to 0.3 eV": 0.54, "0 to 1.5 eV": 0.95}, "shares_at_the_fermi_level_percent": {"Sc 3d": 51, "Rh 4d": 19, "In 5p": 10, "Cu 3d": 3, "In 5s": 1, "the rest": 16}, "states_at_the_fermi_level_per_eV_per_atom_of_its_element": {"Sc 3d": 0.56, "Rh 4d": 0.43, "Cu 3d": 0.12, "In 5s": 0.039, "In 5p": 0.45}}, "structure": {"cell": {"a": 4.669, "c": 22.964}, "sites": [["Sc", "6c", 0, 0, 0.118], ["Sc", "6c", 0, 0, 0.3695], ["Rh", "6c", 0, 0, 0.249], ["Cu", "3a", 0, 0, 0], ["In", "3b", 0, 0, 0.5]], "relaxed_in": "r²SCAN", "starting_structure": "a calculated one from the Alexandria database"}, "ground_state": {"method": "r²SCAN", "program": "our DFT code", "energy_above_hull_meV_per_atom": 85, "magnetic_order": "none"}, "notes_on_the_results": {"notes": ["Within 1.5 eV of the Fermi level the density of states, per eV and atom and averaged over about 0.1 eV, is highest (1.75) at the upper end of that range. Within 1.5 eV of the Fermi level it is lowest (0.29) at −1.35 eV."]}, "run_times": {"this_property": ["Our DFT code, r²SCAN single point with density of states (8 atoms, 9×9×9 k-mesh, 17×17×17 k-mesh for the density of states): 28 s on 16 vCPUs (AMD EPYC)."]}}